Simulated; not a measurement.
{"formula": "Sc5RuAg4", "space_group": "P4/mmm", "property": "electric field gradients and quadrupole couplings", "method": {"name": "r²SCAN", "program": "dft", "known_error": "In our tests on 74 crystals, 83 quadrupole couplings of various elements lay typically 10% from the measured ones, and within 25% four times in five, though small ones can be far off."}, "notes": ["The gradients are for atoms at rest. Vzz is the tensor's principal value of largest size. A coupling is the size of eQVzz/h, for the isotope's tabulated quadrupole moment Q (Stone, IAEA, INDC(NDS)-0833, 2021). A site's number counts its element's sites in the structure's order."], "caution": "Some of these results are doubtful; see the notes after them.", "structure": {"cell": {"a": 3.312, "c": 17.437}, "sites": [["Sc", "1a", 0, 0, 0], ["Sc", "2g", 0, 0, 0.205], ["Sc", "2g", 0, 0, 0.4133], ["Ru", "1d", 0.5, 0.5, 0.5], ["Ag", "2h", 0.5, 0.5, 0.1014], ["Ag", "2h", 0.5, 0.5, 0.3079]], "relaxed_in": "r²SCAN", "starting_structure": "a calculated one from the Alexandria database"}, "values": {"sites": {"Sc1": {"Vzz_1e21_V_per_m2": 0.2, "asymmetry": 0.0, "Vzz_axis": "along c", "isotope": "45Sc", "quadrupole_coupling_size_MHz": 1.06, "highest_NQR_line_MHz": 0.227}, "Sc2": {"Vzz_1e21_V_per_m2": -0.46, "asymmetry": 0.0, "Vzz_axis": "along c", "isotope": "45Sc", "quadrupole_coupling_size_MHz": 2.45, "highest_NQR_line_MHz": 0.526}, "Sc3": {"Vzz_1e21_V_per_m2": 0.5, "asymmetry": 0.0, "Vzz_axis": "along c (towards a neighbouring Sc)", "isotope": "45Sc", "quadrupole_coupling_size_MHz": 2.64, "highest_NQR_line_MHz": 0.565}, "Ru": {"Vzz_1e21_V_per_m2": 4.48, "asymmetry": 0.0, "isotope": "101Ru", "quadrupole_coupling_size_MHz": 49.8, "highest_NQR_line_MHz": 15.0}, "Ag1": {"Vzz_1e21_V_per_m2": -0.52, "asymmetry": 0.0}, "Ag2": {"Vzz_1e21_V_per_m2": -2.15, "asymmetry": 0.0}}}, "ground_state": {"method": "r²SCAN", "program": "dft", "energy_above_hull_meV_per_atom": 10, "magnetic_order": "none"}, "notes_on_the_results": {"notes": ["At Sc1, a coarser mesh of k-points changes the gradient by 24%.", "At Ru, Ag1 and Ag2, a coarser mesh of k-points may change the gradient by up to a quarter, or by 0.04 × 10²¹ V/m² where it is small."]}, "run_times": {"this_property": ["r²SCAN single point with electric field gradients (10 atoms, 2,028 k-points): 17 s on 16 vCPUs (AMD EPYC).", "r²SCAN single point with electric field gradients (10 atoms, 968 k-points): 41 s on 4 vCPUs (AMD EPYC).", "Together these used 7.3 vCPU-minutes."]}}